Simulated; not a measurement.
{"guest": "S", "face": "Mo(111)", "about": "S on the face and between the atoms under it. That bears on whether it gathers at the face of a growing film of Mo, or is buried in it. The face was cut from the crystal with a = 3.15 Å.", "coverage": "1 S atom in the cell, or 1.9 on each nm²", "method": "Plane-wave PAW DFT in VASP 6.6.1, with its usual datasets at 450 eV. rev-vdW-DF2 made the structures, from the proposals of the learned potential PET-MAD. RPBE, BEEF-vdW and r²SCAN+rVV10 are single points on those, with all lengths scaled to each one's own lattice. The face is an ideal one, in a small cell with no other defect, and energies are electronic unless they say otherwise. The slab is Mo36, 9.7 Å thick with its lowest 9 atoms held, in a cell of 0.52 nm² by 23.5 Å. Its k-mesh is 3×3 for structures and 5×5 for energies, which are extrapolated from a Gaussian smearing of 0.2 eV, and have a dipole correction. The slab's runs have no spin, and each state was tested for a magnet from one start in rev-vdW-DF2. As the clean slab relaxed, an atom moved by 0.34 Å from the ideal cut. Against rev-vdW-DF2's, lengths are +0.9% in RPBE, +0.6% in BEEF-vdW, +0.0% in r²SCAN+rVV10. A depth is measured from the surface that a ball of radius 4 Å traces as it rolls over the film's nuclei. An atom is on the face where that is negative, shallow down to 2.15 Å, and deep from there to 4.3 Å.", "search": "PET-MAD relaxed 78 starts of the atom, on the face and under it, and found 3 minima that leave the other atoms on their sites. DFT relaxed the lowest few of each zone, and also started in up to three shallow holes where PET-MAD has no minimum. A zone's state is the lowest that ended there. Any structure in which whole planes of the film had slid was set aside, even if lower, since these values are for the unfaulted film. PET-MAD then tried 41 bands between near minima, and 48 pushes of the atom. A top is the highest saddle that DFT converged on the lowest route that was found between two states, and was followed down on both sides. A route may begin at any site on the face whose depth is less than −0.8 Å, since moves along the face are taken to be easier. A lower state or route may exist, and a hop this near the face needn't have the bulk's barrier. Last, as a test, each buried state with a film atom over 0.6 Å off its clean site was shaken at random, by about 0.08 Å an atom, and relaxed again. One such shake can miss an unstable state.", "known_errors": ["Our check against measurements, mostly quoted ones, had only lone atoms in pure metals, with no halogen and only two on a lattice site. It added the interstitials' zero-point energies. For the deepest H's energy against the enthalpy of solution in the bulk, in 14 cases (H), rev-vdW-DF2 was off by a mean 0.11 eV (24% of their mean size), and by 21% in the changes between them, which met our mark. The first figure is 42% in RPBE, 52% in BEEF-vdW and 23% in r²SCAN+rVV10. For the face's state against the deepest, beside the enthalpy of segregation, in 15 cases (C, S, Si and H), rev-vdW-DF2 was off by a mean 0.29 eV (23% of their mean size), and by 56% in the changes between them, which missed our mark. The first figure is 25% in RPBE, 25% in BEEF-vdW and 30% in r²SCAN+rVV10. Those on a lattice site were off by 0.70 eV (50%) and 0.75 eV (79%), against measurements that we had marked beforehand as weak.", "For the barriers against measured ones, most of which are of diffusion in the bulk and were set beside the inner hop's, in 15 cases (C, H, N and O), rev-vdW-DF2 was off by a mean 0.24 eV (18% of their mean size), and by 34% in the changes between them, which missed our mark. The first figure is 17% in RPBE, 19% in BEEF-vdW and 19% in r²SCAN+rVV10.", "In random samples, the differences between a case's states and tops moved by a mean 0.01 eV (1% of their mean size) and at most 0.10 eV, in 174 cases, with two more k-points each way in rev-vdW-DF2. Lone atoms' formation energies then moved by a mean 0.01 eV (1% of their mean size) and at most 0.14 eV, in 171 cases. The Bader charges' grid wasn't tested.", "Our DFT code, a second code with its own datasets, differed on the energies between states and tops by a mean 0.02 eV (1% of their mean size) and at most 0.14 eV, in 122 cases, and in r²SCAN+rVV10 by a mean 0.02 eV (1% of their mean size) and at most 0.15 eV, in 122 cases. It didn't repeat the formation energies.", "On lattice sites, a larger slab moved those differences in rev-vdW-DF2 by a mean 0.11 eV (13% of their mean size) and at most 0.53 eV, in 18 cases, and the formation energies by a mean 0.09 eV (5% of their mean size) and at most 0.59 eV, in 20 cases.", "Between the atoms, a larger slab moved those differences in rev-vdW-DF2 by a mean 0.08 eV (4% of their mean size) and at most 0.37 eV, in 9 cases, and the formation energies by a mean 0.05 eV (4% of their mean size) and at most 0.20 eV, in 9 cases.", "With three times the starts, on the same potential, 1 of 119 states and 1 of 15 tops were new or over 0.05 eV lower."], "states": {"on the face": {"formation_energy_eV": {"from": "H2S less H2, in the gas", "rev-vdW-DF2": -2.79, "RPBE": -2.25, "BEEF-vdW": -2.58, "r²SCAN+rVV10": -2.88, "range": "0.63 eV, 24% of their mean size", "signs": "agree"}, "in_rev-vdW-DF2": {"depth_Å": -1.71, "height_over_the_clean_face's_outermost_atoms_Å": 0.97, "nearest_neighbours_Å": {"Mo": [2.47, 2.47, 2.47, 2.59]}, "bader_charge_e": -0.89, "largest_move_of_a_film_atom_Å": 0.13, "strain_energy_of_the_film_without_its_guests_on_the_structures_mesh_eV": 0.14, "wavenumbers_cm-1": "147 265 270", "it_and_its_neighbours_Å": "S 0.00 0.00 0.97; Mo -2.15 0.78 0.03; Mo -0.92 -1.59 -0.68; Mo 1.75 -1.47 0.03; Mo 0.44 0.77 -1.46"}}, "shallow": "No minimum was found that leaves the other atoms on their sites. DFT's starts there ended 4 with one of the film's atoms moved by over 1.5 Å. The lowest structure at that depth, with one of the film's atoms moved by over 1.5 Å, lies +3.90 eV from the state on the face, in rev-vdW-DF2 on the structures' mesh.", "deep": {"formation_energy_eV": {"from": "H2S less H2, in the gas", "rev-vdW-DF2": 3.2, "RPBE": 3.63, "BEEF-vdW": 3.38, "r²SCAN+rVV10": 3.43, "range": "0.43 eV, 13% of their mean size", "signs": "agree"}, "energy_over_that_on_the_face_eV": {"rev-vdW-DF2": 5.99, "RPBE": 5.88, "BEEF-vdW": 5.96, "r²SCAN+rVV10": 6.3, "range": "0.42 eV, 7% of their mean size", "signs": "agree"}, "in_rev-vdW-DF2": {"depth_Å": 3.89, "height_over_the_clean_face's_outermost_atoms_Å": -4.22, "nearest_neighbours_Å": {"Mo": [2.16, 2.17, 2.26, 2.32, 2.32, 2.43]}, "bader_charge_e": -1.1, "largest_move_of_a_film_atom_Å": 0.82, "strain_energy_of_the_film_without_its_guests_on_the_structures_mesh_eV": 3.71, "wavenumbers_cm-1": "340 355 564", "it_and_its_neighbours_Å": "S 0.00 0.00 -4.22; Mo 0.75 1.30 -2.67; Mo -0.93 -1.62 -5.33; Mo 0.57 0.98 -6.18; Mo -2.06 1.05 -4.13; Mo 1.94 -1.26 -4.13; Mo -0.66 -1.15 -2.18"}}}, "barriers": {"rates": "By transition-state theory for one atom, at kT/h over the highest in free energy of the top and the two states, with no tunnelling or count of equivalent paths. Only that atom vibrates, harmonically and as in rev-vdW-DF2, with modes under 50 cm⁻¹ raised to that. At a top it has the two modes across its own motion.", "°C": [200, 300, 400], "from the face to the deep state": {"route": "PET-MAD's route has 5 saddles, of which DFT tried the highest 1.", "inward": {"barrier_eV": {"rev-vdW-DF2": 6.61, "RPBE": 6.49, "BEEF-vdW": 6.56, "r²SCAN+rVV10": 6.99, "range": "0.50 eV, 8% of their mean size"}, "rev-vdW-DF2_zero_point_change_to_the_top_eV": 0.01, "rev-vdW-DF2_prefactor_at_300_°C_per_s": "1.9e+12", "log10_rate_constant_per_s": {"rev-vdW-DF2": [-58.3, -46.0, -37.3], "RPBE": [-57.0, -44.9, -36.4], "BEEF-vdW": [-57.7, -45.5, -37.0], "r²SCAN+rVV10": [-62.3, -49.3, -40.2], "range": [5.3, 4.4, 3.8]}}, "outward": {"no_single_barrier_or_rate": "On PET-MAD the route passes a minimum 2.0 eV under this state, at a depth of 1.9 Å, from which it has to climb 1.0 eV. If it is that deep, it would hold the atom, and the top's height wouldn't give the time that this way takes.", "top_over_this_state_eV": {"rev-vdW-DF2": 0.62, "RPBE": 0.61, "BEEF-vdW": 0.6, "r²SCAN+rVV10": 0.69, "range": "0.09 eV, 14% of their mean size"}}, "top_in_rev-vdW-DF2": {"depth_Å": 3.39, "height_over_the_clean_face's_outermost_atoms_Å": -3.63, "nearest_neighbours_Å": {"Mo": [2.18, 2.2, 2.22, 2.24, 2.64]}, "bader_charge_e": -1.03, "largest_move_of_a_film_atom_Å": 0.78, "strain_energy_of_the_film_without_its_guests_on_the_structures_mesh_eV": 4.41, "wavenumbers_cm-1": "413 500", "it_and_its_neighbours_Å": "S 0.00 0.00 -3.63; Mo 1.14 0.59 -5.39; Mo -0.61 -2.01 -4.29; Mo 0.84 0.81 -1.74; Mo -2.03 0.63 -2.95; Mo 2.04 -1.61 -3.21"}, "minima_on_its_two_sides_in_rev-vdW-DF2": {"outer": {"is": "with one of the film's atoms moved by over 1.5 Å", "depth_Å": 2.16, "eV_against_the_top_on_the_structures_mesh": -2.31}, "inner": {"is": "deep", "depth_Å": 3.89, "eV_against_the_top_on_the_structures_mesh": -0.6}}}}, "doubts": ["Some of these results are doubtful; see the notes after them."], "notes_on_the_results": {"doubts": ["The deep state isn't the lowest that was found. A structure with one of the film's atoms moved by over 1.5 Å lies 1.72 eV lower, in rev-vdW-DF2 on the structures' mesh, and such structures weren't sought for themselves."]}, "run_times": ["rev-vdW-DF2 single points on a crystal at several volumes in VASP (1 atoms): 353 s on 16 vCPUs (AMD EPYC).", "RPBE single points on a crystal at several volumes in VASP (1 atoms): 25 s on 16 vCPUs (AMD EPYC).", "BEEF-vdW single points on a crystal at several volumes in VASP (1 atoms): 420 s on 16 vCPUs (AMD EPYC).", "r²SCAN+rVV10 single points on a crystal at several volumes in VASP (1 atoms): 94 s on 16 vCPUs (AMD EPYC).", "a search with the learned potential PET-MAD, 5 runs (36 to 37 atoms): 16 to 2,195 s each on 16 vCPUs (AMD EPYC).", "rev-vdW-DF2 relaxation of a slab in VASP, with the learned potential PET-MAD choosing the steps, 9 runs (36 to 37 atoms): 427 to 2,473 s each on 16 vCPUs (AMD EPYC, Intel Xeon).", "rev-vdW-DF2 single point on a slab in VASP, with Bader's charges by critic2, 4 runs (36 to 37 atoms): 460 to 609 s each on 16 vCPUs (AMD EPYC, Intel Xeon).", "RPBE, BEEF-vdW and r²SCAN+rVV10 single points on a slab in VASP, 4 runs (36 to 37 atoms): 1,402 to 5,281 s each on 16 vCPUs (AMD EPYC, Intel Xeon).", "rev-vdW-DF2 test for spin in VASP (36 atoms): 1,509 s on 16 vCPUs (AMD EPYC).", "rev-vdW-DF2 test for spin, force constants of a guest, and single point without it in VASP, 3 runs (37 atoms): 1,625 to 3,082 s each on 16 vCPUs (AMD EPYC, Intel Xeon).", "rev-vdW-DF2 search for a saddle in VASP, with the learned potential PET-MAD choosing the steps (37 atoms): 1,301 s on 16 vCPUs (AMD EPYC).", "rev-vdW-DF2 relaxations from a saddle's two sides in VASP, with the learned potential PET-MAD choosing the steps (37 atoms): 2,757 s on 16 vCPUs (AMD EPYC).", "rev-vdW-DF2 relaxation of a molecule, and its single points in four functionals, in VASP, 2 runs (2 to 3 atoms): 132 to 206 s each on 16 vCPUs (AMD EPYC)."]}